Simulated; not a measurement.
{"formula": "Na3AlF6", "space_group": "P2_1/c", "property": "the electronic and static permittivities, Born charges and optical vibrations at Γ", "method": {"name": "the dielectric response, starting from the crystal as relaxed in HSE06+D3", "program": "our DFT code", "run_in": "HSE06+D3", "as_run": ["Our DFT code calculated the response to a field and the vibrations at Γ by perturbation theory in HSE06+D3, for the relaxed crystal. The force constants come from a coarser k-mesh than usual, and are corrected by the change that r²SCAN shows between the two."], "by_quantity": ["birefringence: HSE06+D3, of the electrons alone, at long wavelengths; in size", "refractive index: HSE06+D3, of the electrons alone, at long wavelengths"], "in_general": "Perturbation theory gives the electronic permittivity and, except in most magnets, the Born charges. Where it can't take the ground state's functional, another stands in. Harmonic vibrations give the ions' part. Against measurements, r²SCAN's electronic permittivity was typically 5% off (HSE06's 2%), at worst 31% high or 66% low, and the top frequency 3%. Across 120 crystals, r²SCAN's static permittivity was typically 4% off below 20, and 21% above. Our DFT code gives the electrons' response and force constants. A repeat uses VASP. Our own scripts take slopes where runs give only forces or Berry phases, impose symmetry and sum rules, find the modes, and apply Gonze and Lee's formulas."}, "notes": ["Our DFT code calculated the response to a field and the vibrations at Γ by perturbation theory in HSE06+D3, for the relaxed crystal. The force constants come from a coarser k-mesh than usual, and are corrected by the change that r²SCAN shows between the two."], "values": {"electronic_permittivity": 1.81, "static_permittivity": 6.0, "refractive_index": 1.346, "birefringence": 0.001, "lowest_optical_vibration_at_Γ_in_cm⁻¹": 89, "highest_vibration_at_Γ_without_the_longitudinal_shift_in_cm⁻¹": 636, "highest_vibration_at_Γ_with_the_longitudinal_shift_in_cm⁻¹": 693}, "structure": {"cell": {"a": 5.323, "b": 5.556, "c": 9.303, "beta": 124.54}, "sites": [["Na", "2a", 0, 0, 0], ["Na", "4e", 0.2293, 0.0588, 0.747], ["Al", "2d", 0.5, 0, 0.5], ["F", "4e", 0.1752, 0.1743, 0.4506], ["F", "4e", 0.2699, 0.7297, 0.4335], ["F", "4e", 0.3903, 0.0475, 0.2796]], "relaxed_in": "HSE06+D3", "starting_structure": "a measured one from the Crystallography Open Database"}, "notes_on_the_results": {"notes": ["Electronic permittivity ε∞, with the ions held: 1.81 along b, and from 1.81 to 1.82 in the plane of a and c, with a mean of 1.81. Well below the gap and above the vibrations, the mean gives a refractive index of 1.346, and the birefringence is 0.001.", "Born charges in e, as means over directions: Na1 +1.05, Na2 +1.07, Al +2.71, F1 −0.98 (principal values −1.23, −0.87 and −0.85), F2 −0.99 (principal values −1.26, −0.87 and −0.83), F3 −0.98 (principal values −1.24, −0.88 and −0.82).", "Static permittivity, with the ions free and the cell held: 5.04 along b, and from 5.03 to 7.84 in the plane of a and c, with a mean of 5.97. Of the 4.16 that the ions add to the mean, 0.98 comes from the vibration at 95 cm⁻¹ (kinetic energy 65% F, 22% Na and 13% Al), 0.54 from that at 183 cm⁻¹ (50% F and 48% Na) and 0.38 from that at 163 cm⁻¹ (65% Na and 28% F). The polar vibrations' mean frequency, weighted by what each adds and taken over inverse squares, is 152 cm⁻¹.", "Optical vibrations at Γ, without the longitudinal shift, run from 89 to 636 cm⁻¹, and number 57. The lowest one's kinetic energy is 59% F, 27% Na and 14% Al, and the highest one's 64% Al and 36% F. With the field that a long polar wave brings, the highest frequency in any direction is 693 cm⁻¹."]}, "run_times": {"this_calculation": ["Our DFT code, HSE06+D3 DFPT Γ-point phonons with their ground state (20 atoms, 24 k-points): 24 min on 16 vCPUs (AMD EPYC).", "Our DFT code, r²SCAN DFPT Γ-point phonons with their ground state, 2 runs (20 atoms): 92 s (24 k-points) and 3.4 min (36 k-points) on 16 vCPUs (AMD EPYC).", "Our DFT code, HSE06 single point (20 atoms, 12 k-points): 18 s on 16 vCPUs (Intel Xeon).", "Our DFT code, HSE06 DFPT permittivity and Born charges with their ground state (20 atoms, 12 k-points): 86 s on 16 vCPUs (AMD EPYC).", "Together these used 8.2 vCPU-hours."]}}